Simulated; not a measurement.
{"formula": "CaMgAu2Al", "space_group": "I-4m2", "property": "Mössbauer parameters", "of": {"nucleus": "197Au"}, "method": {"name": "r²SCAN", "program": "dft", "known_error": "Those of linear gold(I) were 11 to 38% too small, and those of square-planar gold(III) up to 1.9 mm/s off, most of all where the measured one is near zero."}, "notes": ["Spin–orbit coupling is left out, which can move the gradients at and beside Au. In our tests it moved some heavy elements' by next to nothing, and Bi's in Bi₂Se₃ by over half.", "The line was fitted to shifts from −1.47 to +2.45 mm/s, so one outside that range may be further off."], "values": {"sites": {"Au": {"isomer_shift_mm_per_s": null, "quadrupole_splitting_mm_per_s": 2.08, "Vzz_1e21_V_per_m2": 18.0, "asymmetry": 0.73, "Vzz_axis": "at right angles to c"}}}, "structure": {"cell": {"a": 4.22, "c": 11.882}, "sites": [["Ca", "2a", 0, 0, 0], ["Mg", "2c", 0, 0.5, 0.25], ["Au", "4e", 0, 0, 0.3838], ["Al", "2d", 0, 0.5, 0.75]], "relaxed_in": "r²SCAN", "starting_structure": "a calculated one from the Alexandria database"}, "ground_state": {"method": "r²SCAN", "program": "dft", "energy_above_hull_meV_per_atom": 34, "magnetic_order": "none"}, "notes_on_the_results": {"notes": ["The parameters are for atoms at rest. Velocities are for the γ ray of 77.3 keV. The splitting has the sign of eQVzz, for the ground level's tabulated quadrupole moment Q of +547 mb (Stone, IAEA, INDC(NDS)-0833, 2021).", "At Au the isomer shift comes out as +5.71 mm/s.", "By Löwdin's projections in the DFT code, Au's d orbitals hold 9.69 electrons, and dxy + dx²−y² − (dxz + dyz)/2 − dz² is −0.04, with z along the axis of Vzz. These counts move charge from anions to cations, so they compare only between sites with like neighbours, and to about 0.03 electron. A positive imbalance makes Vzz more positive, but uneven p orbitals, which aren't counted, often outweigh it.", "The isomer shift is against a source in Pt, from the density at the nucleus by a straight line that is fitted to the measured shifts of 12 sites. It misses those by nearly a fifth of their range, so the shift isn't given as a value."]}, "run_times": {"this_property": ["r²SCAN single point with electric field gradients (5 atoms, 4,000 k-points): 34 s on 4 vCPUs (Intel Xeon).", "r²SCAN single point with electric field gradients on a coarser k-mesh as a check (5 atoms, 1,944 k-points): 40 s on 4 vCPUs (Intel Xeon).", "r²SCAN single point (5 atoms, 864 k-points): 19 s on 4 vCPUs (AMD EPYC).", "Together these used 6.2 vCPU-minutes."]}}